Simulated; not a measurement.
{"formula": "LiMg4Ru2H13", "space_group": "P6_3/mmc", "property": "orbital make-up of the electronic states", "method": {"name": "r²SCAN, with Löwdin's projections of the states", "program": "our DFT code", "known_error": "In our tests on 61 crystals, our DFT code and VASP agreed within 0.05 eV on a centre and 1 point on a share nine times in ten, but another choice of orbitals often changes a share by 10 to 60% of itself, and typically moves a centre by 0.1 eV, or by 0.3 for an early metal's d and 0.7 for a metal's p."}, "notes": ["Our DFT code projects the states on free atoms' orbitals, made orthogonal by Löwdin's method, and our own script averages over energy, so counts and shares are approximate.", "A shell's centre is the mean energy of the middle 80% of its filled states, over all its element's atoms, and its marks are the means around their 10% and 90% points. Its count includes its share of the bonds, so a formally empty shell has one too.", "Energies are from the valence-band top, and states are counted down to −12 eV. A shell may have gaps between its marks, so its centre is a mean and needn't be a level. Weight in a distant band can pull a mark far out, and the centre too.", "The shares of the highest filled and the lowest empty state are means over any states that are degenerate with them. Those within 0.3 eV can differ, since a flatter band nearby can outweigh that state.", "The rest of the states lies in shells that aren't named, such as most elements' outer s, or in no orbital, as between the atoms. Most metals' empty p shells aren't projected on, so their neighbours' counts and shares take in part of that weight.", "The remaining notes are on the crystal's structure and ground state.", "The gap in r²SCAN is typically 20 to 30% too narrow, by our tests."], "structure": {"cell": {"a": 4.673, "c": 18.259}, "sites": [["Li", "2c", "1/3", "2/3", 0.25], ["Mg", "4e", 0, 0, 0.149], ["Mg", "4f", "1/3", "2/3", 0.5526], ["Ru", "4f", "1/3", "2/3", 0.1044], ["H", "2b", 0, 0, 0.25], ["H", "12k", 0.1653, 0.3306, 0.0515], ["H", "12k", 0.5007, 1.0014, 0.6596]], "relaxed_in": "r²SCAN", "starting_structure": "a calculated one from the Materials Cloud three-dimensional crystals database, as copied in the data set Massive Atomic Diversity"}, "values": {"filled_shells": {"Ru 4d": {"electrons_per_atom": 7.9, "centre_eV": -1.29, "lower_mark_eV": -4.3, "upper_mark_eV": -0.1}, "H 1s": {"electrons_per_atom": 1.4, "centre_eV": -3.01, "lower_mark_eV": -5.9, "upper_mark_eV": -0.8}}, "shares_within_0.3_eV_of_the_valence_band_top_percent": {"Ru 4d": 87, "H 1s": 11, "the rest": 2}, "shares_within_0.3_eV_of_the_conduction_band_bottom_percent": {"Ru 4d": 39, "H 1s": 38, "the rest": 23}, "shares_of_the_highest_filled_state_percent": {"Ru 4d": 95, "H 1s": 4, "the rest": 2}, "shares_of_the_lowest_empty_state_percent": {"Ru 4d": 43, "H 1s": 39, "the rest": 19}}, "ground_state": {"method": "r²SCAN", "program": "our DFT code", "energy_above_hull_meV_per_atom": 0, "magnetic_order": "none"}, "run_times": {"this_property": ["Our DFT code, r²SCAN single point with density of states (40 atoms, 108 k-points, 588-point k-mesh for the density of states): 17 s on 16 vCPUs (AMD EPYC)."]}}